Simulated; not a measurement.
{"formula": "MnNi5", "space_group": "P-62m", "property": "optical response and colour of a metal", "method": {"name": "r²SCAN", "program": "dft", "known_error": "In our tests on 21 metals, its reflectance near 633 nm missed the measured one by 4 percentage points in the median, but by 19 to 28 in copper, TiN and AuAl₂, and in an earlier test by 38 in VN."}, "notes": ["The spectrum is that of independent particles, without local fields or spin–orbit coupling. The free electrons' damping isn't calculated, but taken as 0.1 eV. The transitions between bands are smeared by 0.1 eV, and their lifetimes, which would smooth peaks and dips, are left out.", "A reflectance is a flat surface's at normal incidence, and the colour is that of its mirror reflection in daylight. They and ε are means over polarisations. The film is free-standing and has that mean ε, and the sunlight is AM1.5G. The sphere is far smaller than the wavelength, and a value for a range is a mean over photon energy. The dip is the lowest clear local minimum from 390 to 750 nm, and its place is only rough.", "These are the figures of the magnetic order that is given, and can change much with that order. The plasma energy and colour can be far off if the moments are false.", "The lowest plasmon is taken as the first energy at which ε₁ rises through zero with an ε₂ under 2, or under 5 if that zero is sharp.", "The remaining notes are on the crystal's structure and ground state.", "r²SCAN can give a metal moments that are too large, or that the real one lacks, and can choose the wrong order."], "caution": "The crystal's structure or ground state is in some doubt; see the notes after the results.", "structure": {"cell": {"a": 4.34, "c": 4.039}, "sites": [["Mn", "1a", 0, 0, 0], ["Ni", "2c", "1/3", "2/3", 0], ["Ni", "3g", 0.3466, 0, 0.5]], "relaxed_in": "r²SCAN", "starting_structure": "a calculated one from the Alexandria database"}, "values": {"unscreened_plasma_energy_of_free_electrons_eV": 4.99, "least_unscreened_plasma_energy_over_polarisations_eV": 4.56, "polarisation_of_plasmon_and_onset": "across c", "lowest_plasmon_eV": null, "interband_onset_eV": null, "reflectance_percent": {"450 nm": 54, "550 nm": 61, "633 nm": 66, "650 nm": 66}, "permittivity_at_633_nm": {"ε1": -10, "ε2": 22}, "dip_in_reflectance": {"wavelength_nm": 460, "reflectance_percent": 53}, "interband_ε2": {"0.5 eV": 79, "0.75 eV": 40, "1 eV": 41, "1.25 eV": 36, "1.5 eV": 31, "2 eV": 21, "3 eV": 15, "5 eV": 7.6}, "plasmonic_quality_−ε1/ε2_at_633_nm": 0.48, "colour_CIELAB": {"L*": 83, "a*": 3, "b*": 6, "C*": 7}, "sunlight_absorbed_by_an_opaque_piece_percent": 33, "daylight_through_a_10_nm_film_percent": 24, "width_of_hyperbolic_range_eV": 0.0, "absorption_of_a_small_sphere_in_water_um2_per_um3": {"400 to 700 nm": 16, "700 to 1350 nm": 3.9}, "mean_interband_ε2_from_800_to_2500_nm": 41}, "ground_state": {"method": "r²SCAN", "program": "dft", "energy_above_hull_meV_per_atom": 61, "magnetic_order": "ferromagnetic"}, "notes_on_the_results": {"notes": ["The DFT code found the electrons' ground state again for the spectrum, with its own PAW datasets, at the structure that an earlier build had relaxed. The spectrum's ε₁ includes, at each photon energy, the part from the empty bands above those that are summed, and from the atoms' cores where their datasets allow that.", "The free electrons' plasma energy is 4.99 eV (5.2 across c and 4.6 along c). The plasmon is given for light polarised across c, where the crystal conducts best. That polarisation's ε₁ first rises through zero at 9.31 eV, but with an ε₂ of 2.0 that is too damped to count as a plasmon. With such a loss a zero counts only if its width is under a fifth of its energy, and this one's width is 4.16 eV. That polarisation has no plasmon up to 24 eV.", "Up to 8 eV, the mean ε₂ of the transitions between bands has local peaks of 10 at 5.3 eV and 3.6 at 7.4 eV. For light polarised across c, the ε₂ of the transitions between bands is already over 1 at 0.3 eV, the lowest energy that is looked at, so no onset is given.", "At 633 nm, depending on the polarisation, it reflects 64% across c and 68% along c, a contrast of 4 points.", "Between 0.5 and 5 eV, a small sphere of it in water absorbs with its most prominent peak at 4.68 eV, where its cross-section for each volume is 73 μm² per μm³ and ε is −1.8 + 6.3i for the polarisation that absorbs most. The sphere's plasmon needs ε₁ near −3.5 and a small ε₂.", "From 4.93 eV to 5.10 eV, ε₁ is negative for one polarisation and positive for another. But to count as hyperbolic it has to be larger in size than ε₂ in both, and no such range is 0.05 eV wide. Within that stretch it comes nearest at 5.04 eV, where ε is −0.59 + 7.6i across c and 0.43 + 8.8i along c.", "The remaining notes are on the crystal's structure and ground state.", "Another structure of this formula, one from Alexandria in space group Cmmm, lies 55 meV per atom below the crystal."]}, "run_times": {"this_property": ["r²SCAN single point with independent-particle optics (6 atoms, 12×12×12 k-mesh, 53 empty bands, k·p interpolation between the k-points, spin-polarised): 2.5 min on 16 vCPUs (Intel Xeon)."]}}